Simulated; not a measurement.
{"formula": "Rh2CuIn", "space_group": "Fm-3m", "property": "optical response and colour of a metal", "method": {"name": "r²SCAN", "program": "dft", "known_error": "In our tests on 21 metals, its reflectance near 633 nm missed the measured one by 4 percentage points in the median, but by 19 to 28 in copper, TiN and AuAl₂, and in an earlier test by 38 in VN."}, "notes": ["The spectrum is that of independent particles, without local fields or spin–orbit coupling. The free electrons' damping isn't calculated, but taken as 0.1 eV. The transitions between bands are smeared by 0.1 eV, and their lifetimes, which would smooth peaks and dips, are left out.", "A reflectance is a flat surface's at normal incidence, and the colour is that of its mirror reflection in daylight. They and ε are means over polarisations. The film is free-standing and has that mean ε, and the sunlight is AM1.5G. The sphere is far smaller than the wavelength, and a value for a range is a mean over photon energy.", "r²SCAN puts the filled d bands of Cu too high, so any transitions from them begin too low, in a true metal by some tenths of an eV.", "The lowest plasmon is taken as the first energy at which ε₁ rises through zero with an ε₂ under 2, or under 5 if that zero is sharp."], "values": {"unscreened_plasma_energy_of_free_electrons_eV": 6.04, "lowest_plasmon_eV": null, "interband_onset_eV": null, "reflectance_percent": {"450 nm": 55, "550 nm": 57, "633 nm": 55, "650 nm": 55}, "permittivity_at_633_nm": {"ε1": -2.1, "ε2": 19}, "interband_ε2": {"0.5 eV": 32, "0.75 eV": 26, "1 eV": 17, "1.25 eV": 15, "1.5 eV": 17, "2 eV": 19, "3 eV": 10, "5 eV": 4.6}, "plasmonic_quality_−ε1/ε2_at_633_nm": 0.11, "colour_CIELAB": {"L*": 80, "a*": -1, "b*": 1, "C*": 1}, "sunlight_absorbed_by_an_opaque_piece_percent": 39, "daylight_through_a_10_nm_film_percent": 25, "absorption_of_a_small_sphere_in_water_um2_per_um3": {"400 to 700 nm": 18, "700 to 1350 nm": 6.8}, "mean_interband_ε2_from_800_to_2500_nm": 21}, "structure": {"cell": {"a": 6.164}, "sites": [["Rh", "8c", 0.25, 0.25, 0.25], ["Cu", "4a", 0, 0, 0], ["In", "4b", 0.5, 0.5, 0.5]], "relaxed_in": "r²SCAN", "starting_structure": "a calculated one from the Alexandria database"}, "ground_state": {"method": "r²SCAN", "program": "dft", "energy_above_hull_meV_per_atom": 54, "magnetic_order": "none"}, "notes_on_the_results": {"notes": ["The mean ε₁ first rises through zero at 4.65 eV, but with an ε₂ of 5.0 that is too damped to count as a plasmon. With such a loss a zero counts only if its width is under a fifth of its energy, and this one's width is 2.56 eV. The mean ε has no plasmon up to 24 eV.", "Up to 8 eV, the mean ε₂ of the transitions between bands has local peaks of 32 at 0.6 eV, 19 at 1.8 eV and 8.4 at 5.3 eV. It is already over 1 at 0.3 eV, the lowest energy that is looked at, so no onset is given.", "Between 0.5 and 5 eV, a small sphere of it in water absorbs with its most prominent peak at 4.52 eV, where its cross-section for each volume is 68 μm² per μm³ and ε is −0.44 + 5.3i. The sphere's plasmon needs ε₁ near −3.5 and a small ε₂."]}, "run_times": {"this_property": ["r²SCAN single point with independent-particle optics (4 atoms, 1,024 k-points, 63 bands, k·p interpolation between the k-points): 34 s on 4 vCPUs (AMD EPYC)."]}}